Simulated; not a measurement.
{"material": "amorphous Fe₇₀B₂₀Co₁₀", "nominal_atomic_percent": {"B": 20.0, "Co": 10.0, "Fe": 70.0}, "how_its_cells_were_made": "The learned potential PET-OMat-S 1.0 cooled 4 melts of about 100 atoms (starting temperature 2500 to 2900 K) at 70 to 81 K/ps, with its pressure corrected to DFT's, to 45% of their starting temperature, and then to 300 K in a few ps. VASP, in r²SCAN at one k-point, with collinear spin from a ferromagnetic start, then relaxed each glass's atoms and volume at 0 K. So fast a quench leaves more disorder than a real glass has, and the composition may really crystallise or unmix.", "cell": "Number 3 of 4. One cell's values scatter about the glass's.", "atoms_in_the_cell": {"B": 20, "Co": 10, "Fe": 70}, "structure": {"method": "A learned potential's quench, relaxed in r²SCAN by VASP.", "cubic_cell_side_angstrom": 10.161, "positions_angstrom": {"B": [[0.8, 5.12, 5.69], [3.07, 2.41, 3.36], [7.76, 6.17, 8.83], [9.73, 8.72, 1.96], [8.35, 3.24, 8.01], [4.27, 0.25, 0.52], [9.11, 3.31, 2.68], [2.99, 9.17, 1.07], [8.13, 6.09, 5.3], [3.04, 0.13, 5.69], [10.03, 0.72, 5.73], [5.56, 8.24, 7.6], [4.13, 8.01, 8.71], [0.41, 9.57, 8.62], [8.44, 3.8, 1.1], [6.93, 6.9, 2.14], [2.37, 2.39, 7.81], [0.62, 7.2, 1.92], [5.44, 5.25, 7.45], [7.27, 0.47, 9.14]], "Co": [[1.49, 0.59, 7.11], [5.65, 1.97, 9.69], [6.76, 4.28, 8.65], [5.06, 7.01, 6.03], [3.53, 8.79, 6.94], [4.07, 0.87, 4.15], [5.62, 6.59, 8.91], [5.6, 7.83, 3.4], [2.1, 5.4, 1.87], [9.34, 1.72, 4.01]], "Fe": [[3.13, 2.43, 5.6], [1.02, 8.71, 0.36], [8.87, 7.15, 0.86], [7.89, 1.76, 1.88], [7.24, 2.89, 3.94], [9.41, 7.53, 8.58], [7.38, 9.37, 7.53], [9.38, 4.55, 4.47], [2.25, 4.22, 6.87], [4.47, 9.58, 2.47], [3.12, 6.9, 10.12], [9.99, 5.15, 2.09], [5.26, 9.88, 8.78], [7.19, 8.23, 9.59], [1.38, 8.88, 5.49], [7.07, 5.61, 0.52], [3.48, 5.99, 7.92], [0.82, 5.73, 7.81], [8.79, 6.96, 3.39], [6.45, 0.18, 0.88], [3.11, 7.47, 2.22], [6.71, 1.81, 7.58], [8.95, 9.77, 10.11], [3.32, 1.97, 9.74], [10.11, 0.71, 1.92], [2.42, 6.57, 5.88], [6.74, 4.22, 6.12], [1.02, 2.87, 2.99], [9.16, 4.78, 9.52], [8.24, 2.29, 9.78], [7.27, 6.96, 7.03], [8.6, 2.7, 6.08], [7.86, 0.52, 5.58], [0.89, 1.17, 9.66], [8.9, 5.03, 7.05], [4.05, 1.07, 7.34], [4.59, 4.63, 9.89], [9.52, 9.4, 4.08], [9.54, 9.08, 6.74], [4.46, 3.35, 7.8], [0.38, 3.18, 0.73], [5.5, 9.66, 5.86], [7.65, 8.88, 2.22], [2.43, 1.04, 1.66], [0.86, 6.19, 10.14], [9.14, 1.01, 7.88], [2.27, 4.37, 4.28], [1.63, 7.95, 7.99], [4.9, 3.67, 3.63], [3.29, 3.56, 1.6], [9.9, 6.96, 5.83], [0.74, 2.77, 5.76], [6.22, 3.49, 1.22], [2.83, 9.71, 9.24], [5.62, 2.09, 5.5], [1.2, 6.74, 3.89], [4.89, 1.74, 1.99], [4.34, 4.68, 5.78], [3.86, 6.09, 3.94], [3.48, 8.5, 4.49], [7.58, 4.92, 2.65], [1.53, 9.06, 2.79], [1.57, 0.83, 4.24], [2.22, 4.14, 9.38], [5.09, 8.14, 0.67], [6.36, 5.85, 4.36], [6.55, 0.37, 3.6], [5.03, 5.79, 1.85], [0.3, 3.08, 8.2], [7.44, 8.26, 5.01]]}}, "density": {"method": "The volume that VASP's r²SCAN gave after the learned potential's quench.", "known_error": "Against 31 measured amorphous metals it was 3% high on average, and its root-mean-square error in a change was 9%.", "g_per_cm3": 7.46}}